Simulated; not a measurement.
{"formula": "Hf2CoRh", "space_group": "P4/mmm", "property": "plasma frequency and Fermi velocity", "method": {"name": "r²SCAN", "program": "The DFT code and BoltzTraP2 26.3.1", "known_error": "In our tests on 28 metals, its plasma frequencies missed the measured ones by 13% in the median and were mostly too high, most of all in the magnets Fe and FeSn, at 1.7 and 2.6 times the measured."}, "notes": ["BoltzTraP2 interpolated the bands from 960 irreducible k-points. The sums over the Fermi surface are at 300 K, without spin–orbit coupling. The plasma frequency is Drude's, unscreened. All electrons are taken to have one mean free path λ, which isn't calculated. Correlations that make electrons heavier are left out.", "These are the figures of the magnetic order that is given, and can change much with that order.", "The remaining notes are on the crystal's structure and ground state.", "r²SCAN puts the magnetic metals Cr, Fe and Co too low in energy beside many of their compounds, so one that has been made can seem unstable, most of all where that element is among its competing phases.", "r²SCAN can give a metal moments that are too large, or that the real one lacks, and can choose the wrong order."], "caution": "The crystal's structure or ground state is in some doubt; see the notes after the results.", "structure": {"cell": {"a": 3.19, "c": 6.523}, "sites": [["Hf", "2g", 0, 0, 0.2422], ["Co", "1c", 0.5, 0.5, 0], ["Rh", "1d", 0.5, 0.5, 0.5]], "relaxed_in": "r²SCAN", "starting_structure": "a calculated one from the Alexandria database"}, "values": {"plasma_frequency_eV": 4.26, "rms_fermi_velocity_1e5_m_per_s": 4.38, "resistivity_times_mean_free_path_1e-16_ohm_m2": 12.8, "lowest_plasma_frequency_eV": 2.16, "highest_plasma_frequency_eV": 4.99, "resistivity_times_mean_free_path_along_best_axis_1e-16_ohm_m2": 9.65, "resistivity_times_mean_free_path_along_worst_axis_1e-16_ohm_m2": 36.9}, "ground_state": {"method": "r²SCAN", "program": "dft", "energy_above_hull_meV_per_atom": 25, "magnetic_order": "antiferromagnetic"}, "notes_on_the_results": {"notes": ["The plasma frequency is 4.99 eV in the ab plane and 2.16 along c, with a root mean square of 4.26. On their own k-mesh, these sums have 0.60 states per eV and atom at the Fermi level.", "The resistivity times λ is 9.65 × 10⁻¹⁶ Ω m² in the ab plane and 36.9 along c, with a harmonic mean of 12.8.", "The remaining notes are on the crystal's structure and ground state.", "Against the structure on which the magnetic orders were first compared, the lowest one's relaxation strains the crystal by up to 1.8%."]}, "run_times": {"this_property": ["r²SCAN single point with band energies, 8 runs (8 atoms, 676 k-points, spin-polarised): from 15 s (bands at 72 k-points) to 40 s (bands at 320 k-points) on 16 vCPUs (AMD EPYC), summing to 3.6 min.", "BoltzTraP2, band interpolation and Boltzmann transport, 4 runs (8 atoms): from 7 s (12 bands, 363 irreducible k-points) to 10 s (14 bands, 960 irreducible k-points) on 4 vCPUs (AMD EPYC), summing to 35 s.", "Together these used 60 vCPU-minutes."]}}